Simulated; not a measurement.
{"material": "amorphous SiO₂/largely crystalline HfO₂ with an oxide layer of 50% Ge and 50% Y", "family": "dipole layers between amorphous silica and largely crystalline hafnia", "design": {"dopant": "Y", "codopant": "Ge", "share": 50}, "added_cations_1e14_per_cm2": {"Ge": 3.63, "Y": 3.63}, "method": "Learned potentials made this structure. NEP89 quenched the two films, and PET-MAD relaxed them, and then, with every mass set to 25 u, melted the middle of the stack at 5000 K, held it at 3200 K for 4.5 ps, cooled it to 1400 K in 9 ps and then to 100 K, and relaxed it. r²SCAN at 500 eV (PAW, Γ point, dipole correction) then relaxed it for up to 12 steps, towards 0.12 eV/Å. Atoms tagged 0 stayed where the potentials put them, and those tagged 2 moved as one body. The undoped stacks' and crystalline oxides' values were calculated beforehand in the DFT code, with the same PAW files. A threshold shift is the vacuum step of a blank, which is the same stack with a layer of HfO₂, less this stack's.", "check_against_measurements": "This method missed its check: for six elements, differences between mean shifts were 0.32 V off, where 0.25 was allowed and predicting no change gives 0.44. That supports a large change's direction, and not its size. The other quantities are unchecked. No measured shift was compared for Ge. Measured with Y alone, in other stacks: −0.14 V for 0.1 nm of its oxide, and −0.22 V for 0.7 nm (Zheng et al., IEEE Transactions on Electron Devices, 2022).", "limits": "There is no silicon channel, gate metal or fixed charge, and the layer was put at the interface by hand. The potentials have no explicit long-range electrostatics. PET-MAD's energies favour large dipoles more than r²SCAN's do, so it probably exaggerates differences between layers. The slab's free faces can set its gap. The melt's height is fixed by an assumed volume for each oxide, which the added thickness mostly repeats.", "note": "This is one small glass. Its step scatters from glass to glass by 0.6 to 1.2 V, depending on the layer, so only the mean of many is a prediction. A state's shares are as the DFT code divides it among the atoms, and another division would give other shares.", "zero_of_the_shifts": "The blank only adds HfO₂ to HfO₂, which should shift nothing, yet its vacuum step lies 0.26 ± 0.05 V from that of the stack with no layer, for an unknown cause. So the zero of these shifts is unsure by about that much, and those from the blank were mostly more negative than the measured ones. This layer's mean shift is negative from the blank and positive from the stack with no layer, so the calculation doesn't show which way it moves a threshold.", "threshold_shift_of_all_cells_V": {"mean": -0.162, "standard_error": 0.073, "cells": 127, "mean_from_the_stack_with_no_layer": 0.098}, "r2SCAN": {"vacuum_step_hafnia_less_silica_eV": -0.737, "slab_gap_eV": 3.826, "highest_filled_state_shares": {"O": 0.96, "Si": 0.0, "Hf": 0.04, "Ge": 0.0, "Y": 0.0}, "lowest_empty_state_shares": {"O": 0.61, "Si": 0.02, "Hf": 0.17, "Ge": 0.16, "Y": 0.04}, "threshold_shift_V": -0.214, "largest_force_left_eV_per_angstrom": 0.087, "dopants": {"Ge": {"effective_coordination_number": 3.97, "oxygen_bond_angstrom": 1.757, "share_of_its_oxygens_on_Si": 0.12, "share_of_its_oxygens_on_Hf": 0.81}, "Y": {"effective_coordination_number": 4.73, "oxygen_bond_angstrom": 2.216, "share_of_its_oxygens_on_Si": 0.26, "share_of_its_oxygens_on_Hf": 0.74}}, "Si_O_Si_bridges": 44, "oxygens_on_one_Si": 8, "O_O_bonds": 0}, "structure_from_the_learned_potentials": {"cell_angstrom": [10.5, 10.5, 29.0], "elements": "O O O O Si O O Si O O O Si O O Si O O Si O O O O O O O O O O Si O Si O Si O O Si O Si O O O O Si O Si O O Si O O Si Si Si O O Si O O O O O Si Si O Si Si O Si Si Si O O O O O O O O O O Hf Hf Hf Hf Hf O Hf O O Hf Hf O O O O O O O O Hf O O O Hf Hf O Hf O O Hf Hf O Hf O O Hf O O O O O O Hf O O Hf Hf Hf O O Hf Hf Hf O Hf O O O O O O O O O Ge O O O O Y Ge O O Y O O O O O Y O Ge Ge Y O O", "tags": "0100001010110000100011001011011001110111011010101010100011111110001101102121212122212111221212222211221212211112222121111221121121112222111112211111111111111111111111", "positions_angstrom": [[1.927, 1.31, 7.674], [8.483, 8.726, 12.942], [3.949, 4.829, 5.902], [0.362, 1.265, 5.553], [1.901, 1.433, 6.041], [4.692, 8.739, 5.418], [4.832, 6.003, 13.85], [2.369, 4.428, 6.032], [1.149, 1.48, 12.218], [0.579, 6.617, 7.476], [0.113, 6.551, 12.066], [3.364, 6.168, 13.123], [9.398, 4.539, 7.254], [5.057, 4.369, 8.103], [8.849, 8.543, 6.098], [2.846, 0.21, 5.526], [0.541, 9.42, 12.079], [0.757, 1.27, 8.79], [10.086, 7.746, 5.377], [2.122, 8.178, 5.897], [9.08, 0.659, 11.965], [8.647, 4.951, 11.438], [7.41, 8.107, 5.465], [7.438, 3.297, 8.479], [5.291, 2.605, 10.077], [5.612, 6.641, 6.712], [4.733, 7.828, 9.461], [2.42, 8.409, 10.504], [5.364, 5.053, 6.672], [0.534, 3.984, 11.874], [4.478, 2.546, 11.506], [6.166, 9.104, 7.536], [8.04, 3.655, 7.002], [2.987, 3.145, 11.31], [0.104, 5.206, 9.604], [8.886, 8.109, 9.284], [9.86, 1.13, 7.986], [0.066, 0.391, 12.693], [4.242, 0.942, 11.848], [0.864, 2.517, 9.788], [2.357, 2.89, 5.479], [8.188, 9.284, 10.22], [7.444, 5.911, 10.849], [6.804, 4.389, 6.191], [1.414, 2.778, 11.298], [1.598, 4.3, 7.488], [4.646, 8.817, 11.861], [5.981, 8.136, 6.229], [6.665, 10.455, 12.052], [1.528, 5.65, 5.278], [5.197, 10.266, 11.349], [9.491, 1.085, 6.398], [6.047, 3.755, 9.224], [8.904, 10.156, 5.947], [3.611, 9.394, 7.724], [0.962, 7.053, 5.959], [5.37, 3.107, 12.702], [10.418, 8.119, 9.789], [8.124, 6.736, 9.62], [0.998, 10.465, 9.71], [6.333, 4.922, 10.272], [8.165, 9.802, 11.763], [3.859, 7.778, 10.822], [8.875, 8.168, 7.672], [4.966, 9.235, 8.615], [0.256, 5.11, 7.992], [3.658, 6.339, 11.531], [10.252, 5.229, 11.207], [3.306, 9.262, 6.125], [0.973, 9.079, 10.519], [5.281, 10.337, 9.733], [8.444, 2.309, 6.178], [2.655, 6.598, 23.66], [3.119, 7.706, 16.351], [2.651, 1.349, 23.663], [4.453, 5.765, 17.988], [6.153, 9.038, 23.719], [2.532, 10.047, 15.455], [4.4, 1.388, 21.709], [6.154, 0.066, 19.927], [9.654, 5.227, 22.189], [4.403, 2.642, 23.293], [0.904, 7.89, 23.29], [1.666, 4.393, 15.439], [7.902, 7.891, 23.29], [6.73, 4.082, 15.071], [4.313, 1.152, 19.364], [6.958, 0.936, 15.047], [7.902, 1.391, 21.708], [0.903, 2.64, 23.291], [0.318, 7.467, 19.776], [2.654, 9.039, 23.722], [2.714, 1.262, 17.992], [0.905, 4.112, 21.902], [0.899, 1.39, 21.707], [2.653, 3.79, 23.72], [9.652, 6.595, 23.661], [7.9, 6.641, 21.706], [2.443, 5.027, 13.693], [0.947, 0.771, 19.204], [6.151, 6.597, 23.661], [9.653, 3.786, 23.714], [0.302, 2.669, 19.049], [2.655, 10.477, 22.194], [0.044, 4.493, 18.389], [6.153, 1.348, 23.663], [6.153, 5.227, 22.19], [6.794, 9.339, 17.175], [2.005, 4.356, 17.556], [1.338, 8.779, 16.958], [4.612, 6.845, 19.702], [7.903, 9.364, 21.903], [6.153, 10.477, 22.193], [9.654, 9.035, 23.714], [6.154, 3.789, 23.717], [7.816, 6.192, 19.374], [4.401, 6.638, 21.704], [8.504, 5.207, 17.705], [8.162, 0.888, 17.705], [2.837, 5.53, 19.993], [6.413, 7.531, 18.802], [4.403, 4.112, 21.903], [4.403, 7.889, 23.291], [8.969, 3.118, 14.512], [5.084, 8.893, 15.036], [7.903, 2.642, 23.291], [5.225, 7.985, 17.089], [10.036, 7.343, 13.831], [4.403, 9.362, 21.904], [4.077, 8.44, 18.689], [7.897, 9.893, 19.166], [8.729, 4.812, 15.559], [9.655, 10.477, 22.191], [0.907, 9.363, 21.904], [2.653, 5.227, 22.19], [7.902, 4.113, 21.902], [6.141, 5.4, 20.116], [9.716, 5.496, 20.043], [3.915, 3.973, 15.779], [2.707, 0.274, 20.17], [1.592, 2.478, 15.218], [9.653, 1.345, 23.663], [0.902, 6.638, 21.706], [0.449, 0.106, 17.276], [3.356, 8.635, 14.85], [10.267, 3.797, 16.548], [0.069, 5.578, 14.834], [5.988, 6.46, 16.008], [8.32, 6.562, 14.515], [6.58, 7.646, 13.798], [3.394, 4.513, 18.615], [2.741, 7.667, 13.539], [6.753, 6.861, 11.897], [7.234, 2.376, 13.52], [0.261, 8.232, 15.449], [5.208, 1.096, 17.346], [0.666, 6.632, 18.066], [8.905, 8.015, 19.381], [1.222, 9.0, 19.007], [10.075, 1.598, 15.887], [10.298, 0.328, 14.236], [5.258, 4.99, 15.31], [6.748, 0.552, 16.699], [3.388, 1.56, 16.049], [4.218, 3.117, 19.203], [9.604, 0.04, 19.991]]}, "structure_after_r2SCAN": {"cell_angstrom": [10.5, 10.5, 29.0], "elements": "O O O O Si O O Si O O O Si O O Si O O Si O O O O O O O O O O Si O Si O Si O O Si O Si O O O O Si O Si O O Si O O Si Si Si O O Si O O O O O Si Si O Si Si O Si Si Si O O O O O O O O O O Hf Hf Hf Hf Hf O Hf O O Hf Hf O O O O O O O O Hf O O O Hf Hf O Hf O O Hf Hf O Hf O O Hf O O O O O O Hf O O Hf Hf Hf O O Hf Hf Hf O Hf O O O O O O O O O Ge O O O O Y Ge O O Y O O O O O Y O Ge Ge Y O O", "tags": "0100001010110000100011001011011001110111011010101010100011111110001101102121212122212111221212222211221212211112222121111221121121112222111112211111111111111111111111", "positions_angstrom": [[1.927, 1.31, 7.674], [8.558, 8.888, 12.788], [3.949, 4.829, 5.902], [0.362, 1.265, 5.553], [1.901, 1.433, 6.041], [4.692, 8.739, 5.418], [4.907, 6.26, 13.848], [2.369, 4.428, 6.032], [1.256, 1.504, 12.173], [0.579, 6.617, 7.476], [0.146, 6.594, 11.98], [3.465, 6.313, 13.084], [9.398, 4.539, 7.254], [5.057, 4.369, 8.103], [8.849, 8.543, 6.098], [2.846, 0.21, 5.526], [0.624, 9.445, 12.116], [0.757, 1.27, 8.79], [10.086, 7.746, 5.377], [2.122, 8.178, 5.897], [9.23, 0.718, 11.706], [8.656, 4.945, 11.464], [7.41, 8.107, 5.465], [7.438, 3.297, 8.479], [5.343, 2.64, 10.098], [5.612, 6.641, 6.712], [4.793, 7.842, 9.456], [2.47, 8.451, 10.484], [5.364, 5.053, 6.672], [0.547, 3.994, 11.865], [4.492, 2.645, 11.505], [6.166, 9.104, 7.536], [8.04, 3.655, 7.002], [3.006, 3.213, 11.22], [0.097, 5.2, 9.596], [8.917, 8.135, 9.274], [9.86, 1.13, 7.986], [0.104, 0.471, 12.612], [4.294, 1.043, 11.872], [0.851, 2.538, 9.763], [2.357, 2.89, 5.479], [8.169, 9.343, 10.09], [7.483, 5.94, 10.847], [6.804, 4.389, 6.191], [1.444, 2.816, 11.254], [1.598, 4.3, 7.488], [4.701, 8.924, 11.825], [5.981, 8.136, 6.229], [6.733, 10.589, 11.9], [1.528, 5.65, 5.278], [5.232, 10.381, 11.304], [9.491, 1.085, 6.398], [6.065, 3.784, 9.221], [8.904, 10.156, 5.947], [3.611, 9.394, 7.724], [0.962, 7.053, 5.959], [5.334, 3.298, 12.683], [10.444, 8.179, 9.793], [8.208, 6.744, 9.638], [1.036, 10.493, 9.727], [6.372, 4.968, 10.241], [8.213, 9.939, 11.602], [3.923, 7.855, 10.812], [8.875, 8.168, 7.672], [4.966, 9.235, 8.615], [0.256, 5.11, 7.992], [3.762, 6.415, 11.497], [10.266, 5.241, 11.2], [3.306, 9.262, 6.125], [1.02, 9.107, 10.528], [5.212, 10.402, 9.684], [8.444, 2.309, 6.178], [2.916, 7.01, 23.496], [3.284, 7.991, 16.223], [2.912, 1.76, 23.499], [4.68, 6.116, 17.81], [6.414, 9.45, 23.554], [2.685, 10.316, 15.238], [4.661, 1.8, 21.544], [6.433, 0.461, 19.741], [9.915, 5.638, 22.024], [4.664, 3.053, 23.128], [1.166, 8.302, 23.126], [1.831, 4.625, 15.363], [8.163, 8.303, 23.126], [6.875, 4.419, 14.978], [4.566, 1.518, 19.182], [6.825, 1.312, 14.812], [8.164, 1.802, 21.544], [1.165, 3.052, 23.127], [0.526, 7.879, 19.636], [2.915, 9.45, 23.558], [2.941, 1.595, 17.792], [1.166, 4.524, 21.738], [1.16, 1.801, 21.542], [2.915, 4.201, 23.556], [9.913, 7.007, 23.496], [8.162, 7.052, 21.541], [2.568, 5.13, 13.579], [1.232, 1.095, 19.002], [6.413, 7.009, 23.496], [9.915, 4.198, 23.549], [0.516, 2.996, 18.886], [2.917, 10.888, 22.029], [0.246, 4.805, 18.273], [6.414, 1.76, 23.499], [6.414, 5.639, 22.025], [6.997, 9.682, 16.918], [2.177, 4.769, 17.461], [1.497, 8.99, 16.839], [4.853, 7.212, 19.527], [8.164, 9.775, 21.738], [6.414, 10.889, 22.028], [9.915, 9.447, 23.55], [6.415, 4.2, 23.553], [8.05, 6.594, 19.202], [4.662, 7.05, 21.539], [8.726, 5.531, 17.581], [8.377, 1.258, 17.396], [3.09, 5.906, 19.832], [6.635, 7.863, 18.567], [4.664, 4.523, 21.739], [4.664, 8.301, 23.126], [9.091, 3.385, 14.469], [5.204, 9.145, 14.842], [8.165, 3.053, 23.127], [5.417, 8.345, 16.912], [10.221, 7.586, 13.704], [4.664, 9.773, 21.74], [4.315, 8.817, 18.524], [8.171, 10.326, 18.954], [8.926, 5.107, 15.473], [9.916, 10.888, 22.026], [1.168, 9.775, 21.74], [2.915, 5.638, 22.026], [8.164, 4.525, 21.737], [6.394, 5.8, 19.958], [9.968, 5.905, 19.88], [4.077, 4.264, 15.753], [2.973, 0.659, 20.004], [1.782, 2.71, 15.13], [9.915, 1.756, 23.499], [1.163, 7.049, 21.542], [0.638, 0.368, 17.139], [3.473, 8.869, 14.684], [10.474, 4.079, 16.44], [0.269, 5.859, 14.752], [6.211, 6.788, 15.887], [8.517, 6.817, 14.406], [6.73, 7.839, 13.721], [3.621, 4.876, 18.448], [2.783, 7.795, 13.476], [6.8, 6.902, 11.88], [7.323, 2.818, 13.419], [0.419, 8.514, 15.306], [5.415, 1.418, 17.206], [0.859, 7.092, 17.888], [9.119, 8.43, 19.19], [1.483, 9.375, 18.91], [10.27, 1.863, 15.775], [10.211, 0.54, 14.127], [5.408, 5.304, 15.304], [6.912, 0.888, 16.464], [3.628, 1.792, 15.822], [4.431, 3.479, 19.03], [9.836, 0.452, 19.809]]}, "run_times": ["melt and quench of 2 cells with the learned potential PET-MAD, 64 runs (166 atoms): 2,985 to 5,822 s each on 4 vCPUs (AMD EPYC, Intel Xeon).", "r²SCAN relaxation, 128 runs (166 atoms): 103 to 894 s each on 16 vCPUs (AMD EPYC, Intel Xeon).", "HSE06 single point, 4 runs (166 atoms): 470 to 863 s each on 16 vCPUs (AMD EPYC, Intel Xeon)."]}